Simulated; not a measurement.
{"formula": "SrCaRu2Si4", "space_group": "Pm", "property": "core-level binding energy in X-ray photoemission", "of": {"line": "Sr 3d5/2"}, "method": {"name": "HSE06 without the valence electrons' spin–orbit coupling, with a core electron lifted to the Fermi level on one atom in a supercell of 32 atoms, and the valence electrons relaxed (ΔSCF)", "program": "dft", "known_error": "In our tests without moments, this calculation in HSE06 put 15 measured lines of elements past Ti too low by 0.4 to 2.8 eV, so only differences between one element's crystals should be set against measurements."}, "notes": ["The energies are the calculation's own, with no measured line to set their scale. In the supercell, the DFT code's search for a lower state of the electrons was off. Satellites, vibrations and surfaces are left out."], "values": {"binding_energy_from_the_fermi_level_eV": 131.04, "counted_from": "the Fermi level"}, "structure": {"cell": {"a": 4.582, "b": 3.994, "c": 8.355, "beta": 102.56}, "sites": [["Sr", "1a", 0, 0, 0], ["Ca", "1b", 0.1582, 0.5, 0.3949], ["Ru", "1a", 0.6969, 0, 0.5796], ["Ru", "1b", 0.456, 0.5, 0.8048], ["Si", "1a", 0.2458, 0, 0.6822], ["Si", "1a", 0.6101, 0, 0.2886], ["Si", "1b", 0.5477, 0.5, 0.1068], ["Si", "1b", 0.9075, 0.5, 0.6997]], "relaxed_in": "r²SCAN", "starting_structure": "a calculated one from the Open Quantum Materials Database"}, "ground_state": {"method": "r²SCAN", "program": "dft", "energy_above_hull_meV_per_atom": 11, "magnetic_order": "none"}, "notes_on_the_results": {"notes": ["The same calculation in plain r²SCAN gives 132.54 eV. Part of that difference is the core's own, and alike in all of the element's crystals."]}, "run_times": {"this_property": ["HSE06 single point (8 atoms, 144 k-points): 27 s on 16 vCPUs (Intel Xeon).", "HSE06 ΔSCF core-level binding energy from a ground state and a spin-polarised core-hole run (32 atoms, 36 k-points): 20 min on 32 vCPUs (Intel Xeon).", "r²SCAN single point (8 atoms, 144 k-points): 18 s on 4 vCPUs (Intel Xeon).", "r²SCAN ΔSCF core-level binding energy from a ground state and a spin-polarised core-hole run (32 atoms, 36 k-points): 92 s on 16 vCPUs (Intel Xeon).", "Together these used 11 vCPU-hours."]}}